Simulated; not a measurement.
{"material": "amorphous SiO₂/largely crystalline HfO₂ with an oxide layer of 75% P and 25% Pr", "family": "dipole layers between amorphous silica and largely crystalline hafnia", "design": {"dopant": "P", "codopant": "Pr", "share": 25}, "added_cations_1e14_per_cm2": {"P": 5.44, "Pr": 1.81}, "method": "Learned potentials made this structure. NEP89 quenched the two films, and PET-MAD relaxed them, and then, with every mass set to 25 u, melted the middle of the stack at 5000 K, held it at 3200 K for 4.5 ps, cooled it to 1400 K in 9 ps and then to 100 K, and relaxed it. r²SCAN in our DFT code at 500 eV (PAW, Γ point, dipole correction) then relaxed it for up to 12 steps, towards 0.12 eV/Å. Atoms tagged 0 stayed where the potentials put them, and those tagged 2 moved as one body. The undoped stacks' and crystalline oxides' values were calculated beforehand in our DFT code, with the same PAW files. A threshold shift is the vacuum step of a blank, which is the same stack with a layer of HfO₂, less this stack's. The learned potential is poor for open 4f shells, so it melted La in place of Pr, and only the DFT relaxation tells the two apart. There Pr is trivalent, with its 4f electrons held in the core, so their levels are left out of the gap. In trials with P alone, no chain of bonds joined the silica to the hafnia in 3 of 16 cells. The shift of such a cell is that of two separate faces with the oxide between them, and not of a bonded gate stack.", "check_against_measurements": "This method missed its check: for six elements, differences between mean shifts were 0.32 V off, where 0.25 was allowed and predicting no change gives 0.44. That supports a large change's direction, and not its size. The other quantities are unchecked. No measured shift was compared for P. No measured shift was compared for Pr.", "limits": "There is no silicon channel, gate metal or fixed charge, and the layer was put at the interface by hand. The potentials have no explicit long-range electrostatics. PET-MAD's energies favour large dipoles more than r²SCAN's do, so it probably exaggerates differences between layers. The slab's free faces can set its gap. The melt's height is fixed by an assumed volume for each oxide, which the added thickness mostly repeats.", "note": "This is one small glass. Its step scatters from glass to glass by 0.6 to 1.2 V, depending on the layer, so only the mean of many is a prediction. A state's shares are as our DFT code divides it among the atoms, and another division would give other shares.", "caution": "Some of these results are doubtful; see the notes after them.", "zero_of_the_shifts": "The blank only adds HfO₂ to HfO₂, which should shift nothing, yet its vacuum step lies 0.26 ± 0.05 V from that of the stack with no layer, for an unknown cause. So the zero of these shifts is unsure by about that much, and those from the blank were mostly more negative than the measured ones.", "threshold_shift_of_all_cells_V": {"mean": -0.481, "standard_error": 0.098, "cells": 127, "mean_from_the_stack_with_no_layer": -0.208}, "r2SCAN": {"vacuum_step_hafnia_less_silica_eV": -1.332, "slab_gap_eV": 4.566, "highest_filled_state_shares": {"O": 0.95, "Si": 0.0, "Hf": 0.05, "P": 0.0, "Pr": 0.0}, "lowest_empty_state_shares": {"O": 0.41, "Si": 0.0, "Hf": 0.58, "P": 0.0, "Pr": 0.01}, "threshold_shift_V": -0.294, "largest_force_left_eV_per_angstrom": 0.347, "dopants": {"P": {"effective_coordination_number": 3.85, "oxygen_bond_angstrom": 1.536, "share_of_its_oxygens_on_Si": 0.19, "share_of_its_oxygens_on_Hf": 0.38}, "Pr": {"effective_coordination_number": 5.24, "oxygen_bond_angstrom": 2.424, "share_of_its_oxygens_on_Si": 0.18, "share_of_its_oxygens_on_Hf": 0.45}}, "Si_O_Si_bridges": 45, "oxygens_on_one_Si": 6, "O_O_bonds": 0}, "structure_from_the_learned_potentials": {"cell_angstrom": [10.5, 10.5, 30.0], "elements": "O Si O O O O O O O O O O O Si Si Si O O Si Si O O O O Si Si O Si Si O Si O Si O O O O Si O Si Si O O O Si O O O O O Si O O O O O O O Si O Si O Si O O Si Si Si Si O O O O Hf O O O Hf O O O Hf O O Hf O O Hf Hf O O Hf O O O O Hf O O O O Hf Hf O Hf O Hf Hf O Hf O O O Hf O O Hf O O Hf O O O Hf Hf O Hf O O O O Hf Hf O O Hf O O O O O Hf O O O O O O O P O O O Pr P O O O P P P Pr O O O O O O P O", "tags": "10011000111011110011001000001110011011000111110101101001111000011100110012112122211122112221111112212122222121121222112122112111221221122111222111111111111111111111111111", "positions_angstrom": [[7.42, 8.866, 11.966], [8.002, 7.991, 5.963], [7.133, 3.147, 7.334], [7.826, 6.607, 9.409], [1.403, 6.253, 10.836], [8.863, 3.274, 5.426], [6.727, 7.056, 5.576], [1.797, 2.548, 8.412], [9.48, 7.109, 11.79], [5.659, 6.196, 13.939], [3.248, 4.382, 10.423], [3.029, 1.208, 6.498], [0.444, 9.957, 14.36], [6.182, 9.936, 11.74], [9.844, 2.892, 11.908], [4.345, 5.163, 13.887], [7.755, 9.486, 5.301], [6.931, 1.698, 5.077], [4.748, 4.244, 11.043], [3.179, 9.543, 12.03], [6.109, 5.636, 7.709], [7.339, 0.576, 7.437], [10.381, 2.29, 10.478], [2.779, 5.827, 8.314], [5.842, 5.8, 6.122], [6.678, 1.872, 8.204], [9.803, 2.257, 7.881], [6.895, 0.259, 5.878], [4.604, 9.058, 9.443], [0.791, 6.61, 13.407], [0.202, 6.042, 11.938], [10.271, 7.116, 8.094], [10.006, 3.238, 6.563], [0.526, 4.342, 17.581], [5.534, 2.86, 10.822], [5.298, 10.439, 5.88], [5.704, 5.383, 10.391], [6.985, 2.188, 11.137], [10.113, 4.796, 7.009], [2.876, 5.554, 6.714], [8.895, 7.682, 8.752], [7.412, 1.84, 9.623], [8.215, 3.004, 11.811], [5.784, 9.91, 10.159], [8.98, 8.654, 11.463], [10.467, 1.777, 12.919], [8.03, 8.326, 7.547], [0.664, 4.435, 9.366], [1.516, 6.285, 6.13], [4.668, 4.19, 12.667], [0.484, 0.202, 12.948], [4.183, 9.732, 8.046], [6.767, 0.895, 12.075], [0.881, 2.665, 5.914], [4.234, 6.1, 5.991], [9.168, 8.797, 9.861], [2.535, 8.372, 12.988], [3.324, 9.045, 10.478], [2.051, 5.238, 9.689], [3.01, 3.944, 6.521], [10.464, 6.344, 6.67], [6.355, 4.455, 5.306], [4.367, 0.51, 7.084], [10.325, 4.467, 12.138], [9.922, 9.81, 12.051], [6.231, 6.319, 9.171], [2.219, 2.569, 6.833], [7.271, 3.165, 5.721], [0.347, 2.849, 9.061], [5.235, 7.599, 9.184], [9.401, 7.14, 5.664], [5.075, 1.674, 7.986], [7.637, 10.088, 21.05], [9.301, 10.149, 24.495], [3.978, 7.301, 21.216], [0.643, 2.053, 21.2], [5.801, 8.686, 23.102], [9.305, 6.086, 20.713], [2.301, 0.909, 22.915], [2.302, 3.434, 23.104], [7.552, 0.943, 24.871], [7.476, 8.67, 19.59], [7.638, 4.837, 20.812], [5.654, 4.629, 19.167], [7.55, 7.567, 23.392], [4.05, 6.194, 24.863], [7.506, 3.18, 17.28], [4.139, 3.315, 19.746], [2.302, 10.151, 24.497], [4.052, 9.002, 24.923], [9.299, 0.903, 22.912], [5.842, 0.694, 20.826], [5.78, 2.106, 19.326], [2.287, 7.277, 15.268], [10.356, 6.677, 16.992], [7.576, 7.316, 21.271], [7.396, 3.4, 19.356], [4.052, 0.943, 24.867], [2.302, 8.684, 23.104], [4.087, 10.045, 21.134], [5.802, 6.16, 22.91], [2.328, 5.877, 20.75], [4.051, 2.318, 23.396], [9.301, 3.429, 23.107], [5.802, 4.903, 24.492], [7.548, 3.753, 24.922], [4.05, 7.57, 23.394], [0.773, 3.131, 19.258], [7.55, 9.001, 24.919], [4.162, 8.651, 19.62], [2.507, 2.043, 19.324], [0.553, 3.75, 24.922], [4.049, 4.757, 21.174], [5.802, 10.152, 24.495], [9.303, 8.68, 23.104], [0.549, 6.191, 24.872], [9.262, 0.972, 20.798], [9.285, 2.681, 19.585], [9.305, 6.153, 22.911], [2.321, 0.632, 20.791], [2.296, 6.158, 22.913], [4.052, 3.753, 24.922], [9.033, 0.246, 16.421], [0.76, 8.548, 19.496], [0.551, 7.564, 23.397], [0.418, 10.078, 20.746], [5.829, 5.914, 20.816], [4.079, 2.035, 21.316], [0.552, 9.0, 24.923], [7.551, 6.194, 24.863], [5.782, 9.864, 19.295], [2.301, 4.902, 24.495], [7.55, 2.316, 23.397], [0.667, 7.27, 21.217], [0.499, 4.826, 20.492], [0.552, 2.315, 23.396], [5.801, 3.436, 23.101], [0.132, 9.405, 17.687], [5.954, 6.615, 16.372], [0.256, 1.415, 17.99], [5.804, 0.91, 22.915], [9.302, 4.901, 24.496], [0.549, 0.941, 24.867], [7.482, 2.116, 21.226], [7.96, 6.852, 14.792], [4.736, 9.751, 12.514], [5.93, 8.981, 15.372], [2.446, 9.727, 19.276], [7.212, 8.469, 17.475], [7.981, 3.59, 15.901], [2.018, 0.167, 12.242], [9.34, 7.73, 19.476], [6.818, 4.58, 15.308], [3.218, 6.012, 17.114], [9.814, 0.264, 17.703], [9.093, 4.731, 16.119], [5.855, 7.349, 19.476], [8.832, 0.049, 18.923], [5.907, 8.293, 16.668], [6.706, 6.123, 15.073], [2.211, 7.118, 13.786], [9.569, 8.636, 15.562], [8.906, 5.247, 18.594], [3.167, 6.068, 13.193], [2.671, 4.569, 19.018], [8.349, 2.637, 14.876], [3.89, 4.712, 15.331], [2.374, 7.199, 19.137], [9.856, 5.308, 17.374], [4.551, 8.256, 17.44]]}, "structure_after_r2SCAN": {"cell_angstrom": [10.5, 10.5, 30.0], "elements": "O Si O O O O O O O O O O O Si Si Si O O Si Si O O O O Si Si O Si Si O Si O Si O O O O Si O Si Si O O O Si O O O O O Si O O O O O O O Si O Si O Si O O Si Si Si Si O O O O Hf O O O Hf O O O Hf O O Hf O O Hf Hf O O Hf O O O O Hf O O O O Hf Hf O Hf O Hf Hf O Hf O O O Hf O O Hf O O Hf O O O Hf Hf O Hf O O O O Hf Hf O O Hf O O O O O Hf O O O O O O O P O O O Pr P O O O P P P Pr O O O O O O P O", "tags": "10011000111011110011001000001110011011000111110101101001111000011100110012112122211122112221111112212122222121121222112122112111221221122111222111111111111111111111111111", "positions_angstrom": [[7.511, 8.922, 11.961], [8.002, 7.991, 5.963], [7.133, 3.147, 7.334], [7.851, 6.598, 9.408], [1.468, 6.349, 10.778], [8.863, 3.274, 5.426], [6.727, 7.056, 5.576], [1.797, 2.548, 8.412], [9.711, 7.282, 11.954], [6.285, 6.567, 13.932], [3.294, 4.482, 10.553], [3.029, 1.208, 6.498], [0.654, 10.239, 14.236], [6.246, 9.961, 11.733], [9.841, 3.046, 11.896], [4.823, 5.733, 13.944], [7.755, 9.486, 5.301], [6.931, 1.698, 5.077], [4.8, 4.379, 11.187], [3.199, 9.697, 11.922], [6.109, 5.636, 7.709], [7.339, 0.576, 7.437], [10.301, 2.386, 10.458], [2.779, 5.827, 8.314], [5.842, 5.8, 6.122], [6.678, 1.872, 8.204], [9.803, 2.257, 7.881], [6.895, 0.259, 5.878], [4.665, 9.079, 9.428], [1.245, 6.447, 13.373], [0.369, 6.138, 11.974], [10.271, 7.116, 8.094], [10.006, 3.238, 6.563], [1.368, 5.351, 17.625], [5.489, 2.928, 11.111], [5.298, 10.439, 5.88], [5.765, 5.386, 10.374], [6.968, 2.264, 11.216], [10.113, 4.796, 7.009], [2.876, 5.554, 6.714], [8.895, 7.682, 8.752], [7.298, 1.958, 9.664], [8.207, 3.1, 11.847], [5.849, 9.927, 10.148], [9.098, 8.752, 11.498], [10.541, 1.961, 12.875], [8.03, 8.326, 7.547], [0.732, 4.455, 9.378], [1.516, 6.285, 6.13], [4.878, 4.613, 12.796], [0.597, 0.414, 12.805], [4.183, 9.732, 8.046], [6.824, 0.917, 12.087], [0.881, 2.665, 5.914], [4.234, 6.1, 5.991], [9.209, 8.77, 9.879], [2.308, 8.586, 12.753], [3.368, 9.115, 10.416], [2.106, 5.267, 9.715], [3.01, 3.944, 6.521], [10.464, 6.344, 6.67], [6.355, 4.455, 5.306], [4.367, 0.51, 7.084], [10.353, 4.602, 12.092], [10.005, 10.003, 11.96], [6.259, 6.325, 9.162], [2.219, 2.569, 6.833], [7.271, 3.165, 5.721], [0.349, 2.887, 9.056], [5.277, 7.614, 9.181], [9.401, 7.14, 5.664], [5.075, 1.674, 7.986], [8.49, 10.986, 21.084], [10.167, 11.075, 24.547], [4.786, 8.227, 21.254], [1.52, 2.983, 21.243], [6.667, 9.612, 23.154], [10.153, 6.989, 20.785], [3.167, 1.835, 22.967], [3.168, 4.36, 23.155], [8.417, 1.869, 24.923], [8.294, 9.55, 19.644], [8.514, 5.746, 20.906], [6.561, 5.516, 19.265], [8.416, 8.493, 23.443], [4.915, 7.119, 24.915], [8.423, 3.859, 17.405], [4.996, 4.244, 19.789], [3.167, 11.077, 24.548], [4.918, 9.927, 24.975], [10.165, 1.829, 22.964], [6.691, 1.598, 20.87], [6.621, 2.999, 19.389], [2.469, 7.735, 15.143], [10.95, 7.562, 16.995], [8.424, 8.236, 21.32], [8.259, 4.277, 19.452], [4.917, 1.869, 24.918], [3.167, 9.61, 23.156], [4.942, 10.966, 21.17], [6.668, 7.086, 22.962], [3.169, 6.812, 20.797], [4.917, 3.244, 23.448], [10.167, 4.355, 23.159], [6.667, 5.828, 24.544], [8.414, 4.679, 24.974], [4.915, 8.496, 23.445], [1.629, 4.039, 19.313], [8.416, 9.927, 24.97], [4.985, 9.565, 19.654], [3.362, 2.964, 19.384], [1.418, 4.676, 24.974], [4.892, 5.682, 21.214], [6.668, 11.078, 24.547], [10.168, 9.606, 23.156], [1.414, 7.117, 24.924], [10.121, 1.86, 20.851], [10.163, 3.568, 19.66], [10.17, 7.079, 22.963], [3.182, 1.559, 20.85], [3.161, 7.084, 22.965], [4.918, 4.678, 24.973], [9.858, 1.19, 16.489], [1.565, 9.492, 19.561], [1.416, 8.49, 23.449], [1.262, 11.003, 20.84], [6.689, 6.812, 20.875], [4.936, 2.965, 21.365], [1.418, 9.926, 24.975], [8.416, 7.12, 24.915], [6.631, 10.756, 19.338], [3.166, 5.828, 24.547], [8.416, 3.242, 23.449], [1.503, 8.201, 21.275], [1.336, 5.748, 20.54], [1.417, 3.241, 23.448], [6.667, 4.361, 23.153], [0.967, 10.284, 17.698], [6.352, 7.518, 16.266], [1.129, 2.311, 18.034], [6.67, 1.835, 22.966], [10.167, 5.827, 24.547], [1.415, 1.867, 24.919], [8.34, 3.02, 21.277], [8.454, 7.571, 14.841], [4.757, 9.78, 12.476], [6.704, 9.921, 15.44], [3.262, 10.645, 19.355], [7.891, 9.18, 17.489], [8.685, 4.386, 16.014], [2.119, 0.412, 12.064], [10.161, 8.601, 19.496], [7.42, 5.395, 15.776], [3.527, 6.856, 17.072], [10.687, 1.16, 17.733], [9.867, 5.48, 16.163], [6.671, 8.255, 19.552], [9.72, 0.924, 18.977], [6.552, 9.144, 16.682], [7.223, 6.81, 15.144], [2.437, 7.388, 13.69], [9.858, 9.417, 15.823], [9.676, 6.066, 18.639], [3.765, 6.765, 13.204], [3.497, 5.485, 19.062], [8.894, 3.546, 14.847], [4.376, 5.465, 15.43], [3.12, 8.113, 19.169], [10.575, 6.163, 17.394], [5.238, 9.201, 17.496]]}, "notes_on_the_results": {"known_limit": "Where our DFT code holds a lanthanide's 4f shell in the core, it uses pslibrary's PAW files with an added f projector. That projector was set by agreement with VASP, so a repeat in VASP isn't wholly independent. "}, "run_times": ["melt and quench of 2 cells with the learned potential PET-MAD, 64 runs (170 atoms): 2,153 to 7,219 s each on 4 vCPUs (AMD EPYC, Intel Xeon).", "r²SCAN relaxation in our DFT code, 128 runs (170 atoms): 154 to 1,458 s each on 16 vCPUs (AMD EPYC, Intel Xeon).", "HSE06 single point in our DFT code, 4 runs (170 atoms): 589 to 889 s each on 16 vCPUs (AMD EPYC, Intel Xeon)."]}